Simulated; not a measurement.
{"formula": "Ca2MgPd2", "space_group": "Immm", "property": "vacancy", "of": {"defect": "Mg vacancy", "charge": 0}, "method": {"name": "r²SCAN supercell, relaxed in a fixed cell", "program": "dft", "known_error": "In 25 pure metals the vacancy's energy was 0.3 eV from the measured one on average and up to 1.1 eV off; no alloy or metallic compound was checked, and of magnetic compounds only two oxides, whose O vacancies were 0.3 and 0.9 eV too high."}, "notes": ["It is in a supercell of 60 atoms that repeats every 10.7 Å.", "In the compound the chemical potential of Mg is at most its element's, and wherever it is lower, the vacancy costs less by as much."], "values": {"formation_energy_with_its_atom_put_in_its_element_eV": 1.4, "the_same_with_no_atom_moved_eV": 1.48, "element_as": "hcp Mg (space group P6_3/mmc)", "change_of_net_moment_muB": 0.0}, "structure": {"cell": {"a": 4.31, "b": 5.911, "c": 8.889}, "sites": [["Ca", "4i", 0, 0, 0.3003], ["Mg", "2b", 0, 0.5, 0.5], ["Pd", "4g", 0, 0.2654, 0]], "relaxed_in": "r²SCAN", "starting_structure": "a calculated one from the Materials Project"}, "ground_state": {"method": "r²SCAN", "program": "dft", "energy_above_hull_meV_per_atom": 0, "magnetic_order": "none"}, "notes_on_the_results": {"notes": ["Relaxing moves the nearest atoms: 4 Pd by 0.01 Å outwards.", "A learned potential (PET-OMat) gave DFT its first guess, and found no other low minimum by pushing the atoms around this vacancy."]}, "run_times": {"this_property": ["The learned potential PET-OMat, relaxations of a supercell with a vacancy (59 atoms, 1 defect position): 42 s on 16 vCPUs (AMD EPYC).", "r²SCAN relaxation in a fixed cell, 2 runs (16 k-points): 29 s (59 atoms, 3 steps) and 40 s (60 atoms, 4 steps) on 16 vCPUs (AMD EPYC).", "r²SCAN single point, 4 runs (59 atoms): from 21 s (16 k-points) to 94 s (128 k-points) on 16 vCPUs (AMD EPYC), summing to 3.5 min.", "r²SCAN single point, 2 runs (5 atoms): 8 s (192 k-points) and 26 s (1,536 k-points) on 4 vCPUs (AMD EPYC).", "Together these used 89 vCPU-minutes.", "Its runs, timed or not, include those on the perfect crystal, but not any shared ones behind its element's energy."]}}